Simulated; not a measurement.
{"material": "amorphous Sn₄₉In₃₄Mg₁₇ oxide", "family": "amorphous oxide semiconductors", "design": {"base": "Sn", "second": "In", "second_percent": 34, "third": "Mg", "third_percent": 17, "fourth": null, "fourth_percent": 0}, "nominal_atomic_percent": {"In": 12.78, "Mg": 6.39, "O": 62.41, "Sn": 18.42}, "method": "One cell of this glass, which learned potentials quenched from the melt and DFT then relaxed. One cell's values scatter about the glass's. Springs kept the hot anions from pairing. So fast a quench leaves more disorder than a real glass has, and the composition may really crystallise or unmix. VASP then calculated the cells in r²SCAN+rVV10 at one k-point, without spin. A cell counts as relaxed if no force is over 0.15 eV/Å. A learned potential proposes how the ions follow a strain or a field, and directions in which it slides are pinned. That can leave one cell's modulus a fifth too high. The moduli are Voigt's averages, an upper bound. Neighbours are counted within 1.32 times the cation's usual distance to its three nearest anions, and their means are over the cations. The mean bond length averages each kind of bond's median. The formation energy is from the elements' crystals and molecules, whose runs had their own cutoff and k-meshes, with no correction. The electrons' responses are plain r²SCAN's. ε∞ is from our DFT code, by perturbation theory on a 3×3×3 mesh, with the cells as VASP had relaxed them. The ions' part of κ is VASP's, with Born charges from a finite field at one k-point. The spectrum is VASP's, of independent electrons on a 3×3×3 mesh, with the empty bands raised by HSE06's shift. Tauc's line is fitted where α is 30,000 to 200,000 per cm, and no gap is given where it ends well below the cells' lowest transitions. The index is at 633 nm, from our DFT code's ε∞, with that spectrum's dispersion.", "check_against_measurements": {"summary": "Against measurements on dense films and bulk glasses of oxides and oxynitrides, this method's mean error, and its root-mean-square error in a change, were: density 1% low and 5% (45 cases); Young's modulus 18% low and 21% (29 cases); index 1% high and 3% (34 cases); dielectric constant κ 3% low and 37% (76 cases); Tauc gap 13% low and 23% (31 cases, and 1 with no value). Over amorphous materials of all sorts, they were 1% high and 2% for 50 bond lengths, and 1% high and 13% for 53 coordination numbers. No formation energy or thermal conductivity was compared. Those cases had ε∞ from VASP's finite field at one k-point, so the index and κ with our DFT code's ε∞ haven't been compared with measurements.", "properties": {"density": {"bar": "met", "least_change_taken_as_resolved": "12%"}, "Young's modulus": {"bar": "missed, with an error in a change of 21% (23% among films), against a bar of 11% and 64% for predicting no change", "least_change_taken_as_resolved": "26%"}, "refractive index": {"bar": "missed, with an error in a change of 4.1% among films, against a bar of 3.5% and 19% for predicting no change", "least_change_taken_as_resolved": "7%"}, "dielectric constant κ": {"bar": "missed, with an error in a change of 37% (45% among films), against a bar of 15% and 90% for predicting no change", "least_change_taken_as_resolved": "57%"}, "mean bond length": {"bar": "missed, with an error in a change of 2.7% among films, against a bar of 2% and 22% for predicting no change", "least_change_taken_as_resolved": "4%"}, "mean coordination number": {"bar": "missed, with an error in a change of 13% (15% among films), against a bar of 10% and 69% for predicting no change", "least_change_taken_as_resolved": "17%"}}}, "atoms_in_the_cell": {"In": 12, "Mg": 6, "O": 60, "Sn": 18}, "density_g_per_cm3": 6.288, "youngs_modulus_gpa": 137.468, "mean_coordination": 5.583, "mean_bond_length_angstrom": 2.09, "formation_energy_ev_per_atom": -1.909, "static_dielectric_constant": 13.261, "refractive_index": 2.109, "bulk_modulus_gpa": 118.462, "shear_modulus_gpa": 52.606, "electronic_dielectric_constant": 4.212, "hse06_gap_between_levels_at_gamma_ev": 2.298, "failures": [], "structure_from_the_learned_potential": {"cubic_cell_side_angstrom": 10.696, "positions_angstrom": {"In": [[2.071, 1.628, 3.434], [4.228, 0.478, 1.258], [3.247, 4.308, 9.046], [10.563, 10.344, 0.838], [1.456, 6.252, 0.94], [2.379, 4.171, 5.926], [6.838, 10.681, 3.709], [4.659, 3.929, 1.293], [1.557, 10.248, 6.552], [10.584, 7.122, 5.759], [4.658, 10.41, 8.062], [9.409, 7.68, 9.462]], "Mg": [[0.371, 4.988, 8.583], [4.046, 9.558, 4.433], [9.065, 5.261, 0.647], [5.496, 4.814, 6.801], [7.931, 2.63, 4.787], [1.35, 1.559, 8.808]], "O": [[5.787, 1.303, 7.433], [8.349, 3.883, 3.031], [9.12, 6.364, 4.354], [0.31, 9.049, 5.323], [5.276, 4.959, 3.134], [1.54, 2.53, 6.993], [5.6, 0.33, 9.956], [3.264, 2.827, 4.606], [6.644, 4.168, 8.418], [8.083, 1.52, 8.971], [5.828, 8.212, 10.374], [5.143, 5.822, 0.409], [4.514, 5.91, 8.331], [9.84, 3.397, 0.733], [8.644, 0.47, 0.699], [2.96, 6.691, 2.304], [8.431, 9.223, 3.737], [1.034, 5.542, 4.916], [9.729, 3.747, 7.776], [4.562, 3.021, 9.97], [4.975, 8.433, 7.484], [2.046, 5.52, 7.606], [8.622, 1.292, 6.114], [1.336, 3.43, 9.422], [4.142, 3.401, 7.085], [1.94, 8.35, 7.639], [4.938, 8.217, 2.816], [2.645, 0.01, 8.607], [8.381, 9.12, 6.531], [10.647, 6.076, 10.182], [6.156, 10.496, 1.768], [0.649, 0.893, 5.079], [8.046, 9.33, 9.062], [6.895, 6.584, 7.436], [6.738, 2.856, 0.705], [3.329, 9.477, 0.486], [2.62, 4.569, 0.546], [6.084, 1.856, 4.493], [6.226, 6.912, 4.769], [10.402, 6.012, 2.097], [8.083, 5.971, 9.713], [1.081, 3.496, 2.721], [0.332, 0.819, 2.513], [9.822, 3.434, 5.038], [7.23, 4.421, 5.687], [3.553, 0.136, 6.069], [1.113, 1.113, 10.691], [8.642, 8.48, 0.706], [5.841, 9.728, 5.203], [4.031, 5.598, 5.653], [0.015, 8.892, 2.468], [8.529, 1.222, 3.379], [7.713, 6.314, 2.043], [3.25, 7.948, 5.165], [3.248, 2.285, 1.566], [0.263, 9.062, 9.942], [9.782, 6.466, 7.558], [10.601, 0.497, 7.771], [2.787, 7.208, 10.238], [3.457, 0.126, 3.176]], "Sn": [[3.375, 7.069, 7.014], [1.263, 2.977, 0.733], [7.154, 9.828, 0.133], [8.256, 5.012, 7.481], [8.436, 2.258, 1.606], [9.08, 7.689, 2.539], [7.188, 5.418, 3.78], [6.311, 2.304, 9.315], [4.291, 7.669, 0.998], [10.397, 4.661, 3.627], [6.145, 6.376, 9.456], [4.602, 1.883, 5.805], [6.655, 8.235, 6.219], [2.175, 8.998, 9.586], [4.241, 6.63, 3.901], [8.549, 0.068, 7.71], [10.37, 2.227, 6.479], [10.149, 10.354, 3.921]]}}, "structure_relaxed_by_dft": {"cubic_cell_side_angstrom": 10.686, "positions_angstrom": {"In": [[2.068, 1.631, 3.432], [4.22, 0.479, 1.253], [3.246, 4.31, 9.04], [10.561, 10.333, 0.84], [1.452, 6.249, 0.934], [2.375, 4.168, 5.917], [6.826, 10.668, 3.703], [4.656, 3.927, 1.29], [1.561, 10.242, 6.545], [10.579, 7.121, 5.759], [4.662, 10.397, 8.052], [9.397, 7.668, 9.45]], "Mg": [[0.367, 4.984, 8.571], [4.035, 9.553, 4.437], [9.053, 5.253, 0.642], [5.492, 4.807, 6.796], [7.921, 2.631, 4.778], [1.35, 1.558, 8.799]], "O": [[5.797, 1.298, 7.421], [8.342, 3.88, 3.031], [9.11, 6.364, 4.358], [0.309, 9.047, 5.32], [5.269, 4.953, 3.131], [1.542, 2.526, 6.99], [5.598, 0.332, 9.943], [3.262, 2.824, 4.603], [6.637, 4.162, 8.406], [8.087, 1.523, 8.97], [5.823, 8.212, 10.359], [5.149, 5.814, 0.411], [4.511, 5.906, 8.326], [9.838, 3.389, 0.738], [8.641, 0.463, 0.703], [2.952, 6.683, 2.302], [8.418, 9.213, 3.731], [1.033, 5.542, 4.91], [9.72, 3.739, 7.767], [4.558, 3.015, 9.962], [4.964, 8.418, 7.474], [2.034, 5.525, 7.591], [8.607, 1.289, 6.103], [1.333, 3.43, 9.411], [4.138, 3.396, 7.086], [1.934, 8.344, 7.635], [4.942, 8.21, 2.814], [2.646, 0.011, 8.598], [8.381, 9.113, 6.515], [10.633, 6.065, 10.172], [6.148, 10.487, 1.764], [0.648, 0.9, 5.077], [8.037, 9.323, 9.049], [6.892, 6.58, 7.43], [6.737, 2.858, 0.704], [3.323, 9.466, 0.49], [2.622, 4.571, 0.543], [6.08, 1.859, 4.481], [6.217, 6.906, 4.767], [10.385, 6.01, 2.091], [8.075, 5.959, 9.708], [1.078, 3.501, 2.721], [0.33, 0.824, 2.509], [9.814, 3.432, 5.035], [7.221, 4.413, 5.678], [3.552, 0.137, 6.064], [1.131, 1.104, 10.682], [8.624, 8.461, 0.705], [5.832, 9.724, 5.206], [4.028, 5.591, 5.646], [0.024, 8.876, 2.473], [8.521, 1.222, 3.382], [7.697, 6.31, 2.042], [3.233, 7.942, 5.161], [3.247, 2.286, 1.571], [0.265, 9.036, 9.949], [9.771, 6.457, 7.551], [10.588, 0.485, 7.766], [2.793, 7.197, 10.22], [3.45, 0.122, 3.171]], "Sn": [[3.365, 7.059, 7.008], [1.269, 2.973, 0.731], [7.15, 9.822, 0.133], [8.248, 5.004, 7.47], [8.432, 2.253, 1.606], [9.07, 7.683, 2.536], [7.175, 5.414, 3.776], [6.308, 2.302, 9.3], [4.292, 7.661, 0.996], [10.386, 4.664, 3.623], [6.142, 6.376, 9.447], [4.602, 1.884, 5.799], [6.652, 8.228, 6.211], [2.174, 8.991, 9.579], [4.23, 6.626, 3.896], [8.535, 0.073, 7.701], [10.36, 2.223, 6.474], [10.138, 10.348, 3.919]]}}, "run_times": ["r²SCAN response to a field in our DFT code, 4 runs (96 to 103 atoms): 28 to 29 s each on one H100."]}